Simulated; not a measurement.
{"formula": "SrY2S4", "space_group": "Pnma", "property": "electronic permittivity and Born charges", "method": {"name": "HSE06 perturbation theory, with the ions held, on the structure from r²SCAN", "program": "dft", "known_error": "In our tests of HSE06 on 19 crystals without moments, the electronic permittivity was typically 2% from the measured one, and at worst 35% too low."}, "notes": ["Those differ slightly, which adds to the error of any difference between the runs, and can by itself fail a check.", "The indices and the reflectance, at normal incidence, hold well below the gap and above the vibrations, and the polarisability is by Clausius and Mossotti's relation. A single permittivity is a mean over directions, and the single index and the reflectance follow from the mean electronic permittivity. The principal indices are listed lowest first, and the birefringence is their spread.", "Tensors have x along a and y in the plane of a and b, and a Born tensor is that of the atom at its site's listed position, with a row for each direction of the field. An element's sites are numbered in the structure's order.", "The structure's stability wasn't tested in HSE06.", "The remaining notes are on the crystal's structure and ground state.", "The gap in r²SCAN is typically 20 to 30% too narrow, by our tests."], "caution": "Some of these results are doubtful; see the notes after them.", "structure": {"cell": {"a": 12.039, "b": 3.992, "c": 14.347}, "sites": [["Sr", "4c", 0.2419, 0.25, 0.162], ["Y", "4c", 0.0666, 0.25, 0.3894], ["Y", "4c", 0.0817, 0.25, 0.8994], ["S", "4c", 0.0866, 0.25, 0.578], ["S", "4c", 0.2933, 0.25, 0.8257], ["S", "4c", 0.3707, 0.25, 0.5275], ["S", "4c", 0.4763, 0.25, 0.2842]], "relaxed_in": "r²SCAN", "starting_structure": "a calculated one from the Materials Project"}, "values": {"electronic_permittivity": 5.23, "refractive_index": 2.29, "principal_refractive_indices": [2.249, 2.299, 2.31], "birefringence": 0.061, "reflectance_below_the_gap": 0.153, "electronic_polarisability_Å3_per_formula_unit": 24.1, "electronic_permittivity_tensor": [[5.06, 0, 0], [0, 5.34, 0], [0, 0, 5.28]], "born_charges_e": [{"site": "Sr", "mean": 2.61, "tensor": [[2.82, 0, 0.02], [0, 2.41, 0], [0.11, 0, 2.61]]}, {"site": "Y1", "mean": 3.78, "tensor": [[3.22, 0, -0.18], [0, 4.0, 0], [-0.06, 0, 4.11]]}, {"site": "Y2", "mean": 3.69, "tensor": [[3.33, 0, -0.38], [0, 4.18, 0], [-0.26, 0, 3.55]]}, {"site": "S1", "mean": -2.47, "tensor": [[-2.28, 0, -0.09], [0, -2.71, 0], [0.05, 0, -2.43]]}, {"site": "S2", "mean": -2.54, "tensor": [[-2.88, 0, -0.09], [0, -2.7, 0], [-0.11, 0, -2.03]]}, {"site": "S3", "mean": -2.5, "tensor": [[-2.22, 0, 0.09], [0, -2.7, 0], [-0.02, 0, -2.57]]}, {"site": "S4", "mean": -2.57, "tensor": [[-1.99, 0, 0.48], [0, -2.49, 0], [0.57, 0, -3.23]]}]}, "ground_state": {"method": "r²SCAN", "program": "dft", "energy_above_hull_meV_per_atom": 0, "magnetic_order": "none"}, "notes_on_the_results": {"notes": ["The field's k-mesh was a little too coarse. So HSE06's response is corrected by two thirds of the change that r²SCAN shows from that mesh to a converged one, since HSE06's electronic permittivity changed by about that share in our tests. Uncorrected, the mean electronic permittivity is 5.15."]}, "run_times": {"this_property": ["HSE06 single point (28 atoms, 8 k-points): 36 s on 16 vCPUs (AMD EPYC).", "HSE06 DFPT permittivity and Born charges with their ground state (28 atoms, 8 k-points): 20 min on 32 vCPUs (AMD EPYC).", "r²SCAN DFPT permittivity and Born charges with their ground state (28 atoms, 8 k-points): 2.4 min on 16 vCPUs (AMD EPYC).", "r²SCAN DFPT permittivity and Born charges with their ground state (28 atoms, 24 k-points, further k-points of its own for the field's response): 78 s on 16 vCPUs (AMD EPYC).", "Together these used 12 vCPU-hours."]}}